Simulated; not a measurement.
{"title": "SF₆ breaking its S–F bond, on bare Ru(0001)", "sort": "an etchant's dissociation", "process": "chemical etching, by neutral molecules or atoms in a vacuum, with no ions, light or solvent", "equation": "the surface + SF₆(g) → 3 F (each on 1 Ru) + SF₃ (near the surface, with no covalent bond to it), where the SF₃ is held as a cation, with a Bader charge of +0.7", "notation": "A star marks an atom that is bound to the rest of the solid, a dot a dangling bond, and (g) one molecule or atom in the gas.", "surface": "bare Ru(0001).", "molecules": ["SF₆, sulfur hexafluoride"], "series": [{"series": "A molecule breaks one of its bonds on a bare surface (the surface: bare Ru(0001))", "what_changes": "the etchant", "here": "SF₆"}, {"series": "A molecule breaks one of its bonds on a bare surface (the etchant: SF₆)", "what_changes": "the surface and its site", "here": "bare Ru(0001)"}], "method": {"slab": "The slab was cut from the bulk crystal, with 4 atomic layers. The lowest 2 are held at the bulk's places. For this record DFT relaxed all but the 32 held atoms of the slab's 64 (Ru₆₄), in a periodic cell of 10.79 by 10.79 Å at 120° (1.01 nm²) that is 25 Å high.", "dft": "Plane-wave PAW DFT, with a cutoff of 570 eV (around which the plane waves fade out), a 3×3 mesh of k-points shifted from Γ by 0.5 and 0.5 of a step, Gaussian smearing of 0.2 eV and a dipole correction. Each gas is one molecule in a box, at the same cutoff. Structures were converged on r²SCAN+rVV10's own forces, to 0.03 eV/Å unless a doubt says otherwise, by our optimiser, in which a learned potential only chooses the next point. Each energy is then a single point with a search for lower electronic states, magnetic ones included. The values in rev-vdW-DF2 and RPBE are such single points on r²SCAN+rVV10's structures, and not those methods' own minima or saddles. RPBE has no dispersion term, so can put a state that dispersion binds, as it does a large adsorbed molecule, far too high.", "search": "Paths were searched with the potential PET-MAD (PET-MAD-S 1.6, learned from r²SCAN without spin), with D3(BJ) added. From 2 choices of reacting atoms it relaxed 111 poses with the bonds half made, tried to climb from 18 of them to saddles, and drove the bonds from 10 other starts, and found 9 paths, repeats included. The choices were of these sorts: with only F drawn to Ru; with F drawn to Ru and S to Ru. 2 of the lowest paths were then tried in DFT. The record gives one that runs downhill from the gas if there is one, and otherwise the lowest, preferring those without side reactions. Each saddle has a negative curvature in DFT, and was followed down on both sides. A lower path, or another reaction altogether, may exist. Any barrier between the gas and the path's start wasn't searched for in DFT. Beside those counts, a second search from 27 new starts, with another learned potential, offered DFT no further path. The lowest product was sought from poses of the whole gas, and then by 897 relaxations in another learned potential, with the fragments set down at random sites or as in like cases' products. DFT relaxed 5 of the forms that those searches gave, and 1 more, built by rule from this or like cases' products. The times that are listed leave out those searches' runs on the potentials.", "zero_point_terms": "They are harmonic, from the vibrations of 8 atoms at and around the reacting bonds, with all the others held.", "warnings": "The optimiser's points go through the program's interface for dynamics, which can warn of a trajectory's energy whenever the search jumps to an unrelated structure. A real change of electronic state at a given structure shows against its single point, and is then listed as a doubt."}, "known_errors": ["This sort of step hasn't been checked against measurements. Where 17 saddles from the same search were set against experiments, mostly for small molecules on silicon and metals, r²SCAN+rVV10's energy from the gas was off by 0.38 eV on average (70% of their mean size), and too low in 16. In a related check of 14 measured bonds of H, O, Cl and I atoms to metals, r²SCAN+rVV10 overbound by a mean 12% (28% in the four with a halogen), where RPBE erred by 5%.", "In a random 44 steps with a whole barrier, a harder search from another seed moved that by a mean 0.04 eV (3%), and lowered no highest saddle by over 0.05 eV, but in two it found only a barrier 0.3 or 0.5 eV (5 or 48%) higher. Of eight with a partial or stray path, it lowered one by 1.05 eV (75% of those barriers' mean). Of 11 with no barrier, it gave a saddle in one. ", "Energies are electronic ones, extrapolated to no smearing, with no zero-point, thermal or entropy terms and no spin–orbit coupling. They hold for this slab and coverage, and the slab's size wasn't varied for this case."], "doubts": ["Some of these results are doubtful; see the notes after them."], "reacting_bonds": {"mechanism_searched": "One S–F bond parts. The halves were drawn towards open atoms of the surface, but are free to end anywhere, or to part further.", "site_and_mechanism": "with only F drawn to Ru", "bonds_to_break": ["F66–S65"], "pairs_that_the_search_drew_together": ["Ru49–F66"]}, "outcome": "One saddle was found on the path. The lowest product found with the same fragments as the path's end is 3 F (each on 3 Ru) + SF₃ (on 1 Ru). DFT also met a lower product, in which more of the gas's bonds have parted, for a reaction energy of -8.98 eV in r²SCAN+rVV10. A separate search gave no usable product with just one of the gas's bonds parted.", "values": [{"quantity": "barrier", "definition": "The energy of the saddle less that of the path's start.", "eV": {"r²SCAN+rVV10": 0.22, "rev-vdW-DF2": 0.08, "RPBE": 0.41}, "agreement": "The slab's 2 methods with dispersion span 0.14 eV, or 64% of r²SCAN+rVV10's value.", "zero_point_term_to_add_eV": {"r²SCAN+rVV10": -0.12}}, {"quantity": "saddle's energy from the gas", "definition": "The energy of the saddle less that of the reactants apart. It's negative where the saddle lies below the gas's level.", "eV": {"r²SCAN+rVV10": -0.09, "rev-vdW-DF2": -0.1, "RPBE": 0.63}, "agreement": "The slab's 2 methods with dispersion agree on the sign, and span 0.01 eV. RPBE, without dispersion, has the opposite sign to r²SCAN+rVV10.", "zero_point_term_to_add_eV": {"r²SCAN+rVV10": -0.12}}, {"quantity": "reverse barrier", "definition": "The energy of the saddle less that of the path's end.", "eV": {"r²SCAN+rVV10": 2.64, "rev-vdW-DF2": 2.7, "RPBE": 2.55}, "agreement": "The slab's 2 methods with dispersion span 0.06 eV, or 2% of r²SCAN+rVV10's value.", "zero_point_term_to_add_eV": {"r²SCAN+rVV10": 0.04}}, {"quantity": "largest rise", "definition": "Each method's own largest rise from one state to a later one, between the reactants and the products, among the states that it calculated. In r²SCAN+rVV10 it's from the path's start to the saddle.", "eV": {"r²SCAN+rVV10": 0.22, "rev-vdW-DF2": 0.08, "RPBE": 0.63}, "agreement": "The slab's 2 methods with dispersion span 0.14 eV, or 64% of r²SCAN+rVV10's value.", "zero_point_term_to_add_eV": {"r²SCAN+rVV10": -0.12}}, {"quantity": "adsorption energy", "definition": "The energy of the path's start less that of the reactants apart. It's negative where the gas binds, before it reacts. Only places near the reacting sites were searched.", "eV": {"r²SCAN+rVV10": -0.31, "rev-vdW-DF2": -0.18, "RPBE": 0.22}, "agreement": "The slab's 2 methods with dispersion agree on the sign, and span 0.13 eV, or 42% of r²SCAN+rVV10's value. RPBE, without dispersion, has the opposite sign to r²SCAN+rVV10.", "zero_point_term_to_add_eV": {"r²SCAN+rVV10": 0.0}}, {"quantity": "reaction energy", "definition": "The energy of the path's end less that of the reactants apart. It's negative where the step releases energy. The product is the minimum in which this path ends, and may not be the lowest.", "eV": {"r²SCAN+rVV10": -2.72, "rev-vdW-DF2": -2.8, "RPBE": -1.92}, "agreement": "The slab's 2 methods with dispersion agree on the sign, and span 0.08 eV, or 3% of r²SCAN+rVV10's value. RPBE, without dispersion, has the same sign as r²SCAN+rVV10.", "zero_point_term_to_add_eV": {"r²SCAN+rVV10": -0.16}}, {"quantity": "reaction energy to the lowest product found", "definition": "The energy of splitting into the same fragments, to the lowest product of a separate search over sites and conformers, which a learned potential proposed and DFT relaxed. No path to that product was calculated. This case's series take this value. In it S65 is bonded to F71, F69, F67 and Ru50; F66 is bonded to Ru52, Ru53 and Ru49; F68 is bonded to Ru63, Ru51 and Ru62; F70 is bonded to Ru59, Ru54 and Ru55.", "eV": {"r²SCAN+rVV10": -4.22, "rev-vdW-DF2": -3.92, "RPBE": -2.82}, "agreement": "The slab's 2 methods with dispersion agree on the sign, and span 0.30 eV, or 7% of r²SCAN+rVV10's value. RPBE, without dispersion, has the same sign as r²SCAN+rVV10."}], "rate_constants": {"about": "log₁₀ of rates in s⁻¹ over one saddle at one site, by harmonic transition-state theory. Each takes its method's energies, and r²SCAN+rVV10's quantum vibrations of the atoms that the zero-point terms cover, with those under 50 cm⁻¹ raised to that. The spread is that of the methods with dispersion. It isn't the whole error, since tunnelling, other paths, anharmonic motion and the other atoms' entropy are left out. None is given where a barrier is too low for the theory, or from a molecule that the method binds by under 3kT. They haven't been checked against measurements, and aren't rates of growth or etching.", "tables": [{"of": "From the gas over the saddle. It's for a free site and an ideal gas at 1 Torr, and holds while adsorbed molecules mostly desorb again. None is given where they would mostly fill the site.", "rates": [{"celsius": 250, "log10_per_second": {"r²SCAN+rVV10": 4.4, "rev-vdW-DF2": 4.5, "RPBE": -2.5}, "spread_in_decades": 0.1}, {"celsius": 600, "log10_per_second": {"r²SCAN+rVV10": 4.3, "rev-vdW-DF2": 4.4, "RPBE": 0.2}, "spread_in_decades": 0.1}]}, {"of": "From the path's start over the saddle. The molecule can desorb instead, so this doesn't rank gases by how readily they react.", "rates": [{"celsius": 25, "log10_per_second": {"r²SCAN+rVV10": 10.6, "rev-vdW-DF2": null, "RPBE": null}}, {"celsius": 250, "log10_per_second": {"r²SCAN+rVV10": 11.7, "rev-vdW-DF2": null, "RPBE": null}}]}, {"of": "Backwards from the path's end over the saddle.", "rates": [{"celsius": 25, "log10_per_second": {"r²SCAN+rVV10": -33.8, "rev-vdW-DF2": -34.9, "RPBE": -32.3}, "spread_in_decades": 1.1}, {"celsius": 250, "log10_per_second": {"r²SCAN+rVV10": -14.5, "rev-vdW-DF2": -15.1, "RPBE": -13.7}, "spread_in_decades": 0.6}, {"celsius": 600, "log10_per_second": {"r²SCAN+rVV10": -4.3, "rev-vdW-DF2": -4.7, "RPBE": -3.8}, "spread_in_decades": 0.4}]}]}, "states": {"about": "All of these are r²SCAN+rVV10's, unless a key names another method. An atom's number is its place in the cell, and a bonded neighbour is any atom within about 1.3 times the sum of the covalent radii, which at a saddle can be a mere contact. Energies count from the surface before the step, with any arriving gas far away. An imaginary wavenumber is from DFT's curvature along a direction that the optimiser's model gave, so its size is a lower limit. Where a molecule has no bound empty level, its LUMO is a state of its box. A d band's centre is taken from 10 eV below the Fermi level to 5 eV above. The dipole is the whole cell's, and is positive where its positive end is on top.", "in_order": [{"state": "the surface before the step", "is": "a minimum", "bonded_neighbours_Å": {"Ru49": "9 Ru at 2.57 to 2.70"}, "bader_charges_e": {"Ru49": -0.06}, "work_function_eV": 5.15, "d_band_centres_from_the_fermi_level_eV": {"Ru49": -1.65}, "dipole_e_Å": 0.02}, {"state": "the arriving gas", "is": "a molecule of SF₆", "lengths_Å": {"F66–S65": 1.57}, "bonded_neighbours_Å": {"S65": "F67 1.57, F71 1.57, F69 1.57, F70 1.57, F66 1.57, F68 1.57", "F66": "S65 1.57"}, "bader_charges_e": {"S65": 4.15, "F66": -0.69}, "homo_lumo_gap_eV": {"r²SCAN+rVV10": 8.23}}, {"state": "the path's start", "is": "a minimum", "energy_eV": -0.31, "lengths_Å": {"F66–S65": 1.58, "Ru49–F66": 3.13}, "bonded_neighbours_Å": {"Ru49": "9 Ru at 2.57 to 2.71", "S65": "F70 1.57, F68 1.57, F71 1.57, F69 1.58, F66 1.58, F67 1.58", "F66": "S65 1.58"}, "bader_charges_e": {"Ru49": -0.03, "S65": 4.12, "F66": -0.71, "sum over the atoms from the gas": -0.08}, "work_function_eV": 4.93, "dipole_e_Å": 0.15}, {"state": "the saddle", "is": "a saddle", "energy_eV": -0.09, "lengths_Å": {"F66–S65": 1.69, "Ru49–F66": 2.47}, "imaginary_wavenumber_per_cm": 352, "bonded_neighbours_Å": {"Ru49": "9 Ru at 2.56 to 2.74", "S65": "F70 1.58, F68 1.58, F71 1.58, F66 1.69, F69 1.69, F67 1.69", "F66": "S65 1.69"}, "bader_charges_e": {"Ru49": 0.05, "S65": 3.48, "F66": -0.62, "sum over the atoms from the gas": -0.39}, "work_function_eV": 4.95, "dipole_e_Å": 0.12}, {"state": "the path's end", "is": "a minimum", "energy_eV": -2.72, "lengths_Å": {"F66–S65": 2.25, "Ru49–F66": 2.04}, "bonded_neighbours_Å": {"Ru49": "F66 2.04, 9 Ru at 2.56 to 2.77", "S65": "F68 1.57, F70 1.57, F71 1.57", "F66": "Ru49 2.04"}, "bader_charges_e": {"Ru49": 0.25, "S65": 2.69, "F66": -0.67, "sum over the atoms from the gas": -1.35}, "work_function_eV": 5.19, "dipole_e_Å": -0.03, "other_bonds_since_the_reactants": "Ru50–F69 and Ru54–F67 formed, and S65–F67 and S65–F69 parted"}]}, "structures": {"about": "Positions in Å of the reacting groups and the atoms that hold them, with the vacuum along +z. The minima and saddles are r²SCAN+rVV10's. The slab is periodic in its plane, so two bonded atoms may be printed a cell apart.", "the path's start": "Ru49 1.35 0.77 12.30; Ru50 -0.01 3.12 12.30; Ru54 2.70 3.12 12.30; S65 1.36 2.34 16.34; F66 1.35 1.05 15.43; F67 2.47 2.99 15.42; F68 2.47 1.70 17.24; F69 0.24 2.98 15.43; F70 0.25 1.70 17.25; F71 1.36 3.63 17.24", "the saddle": "Ru49 1.35 0.76 12.31; Ru50 -0.02 3.13 12.31; Ru54 2.72 3.13 12.31; S65 1.35 2.35 15.76; F66 1.35 0.99 14.77; F67 2.53 3.02 14.75; F68 2.48 1.70 16.65; F69 0.17 3.03 14.75; F70 0.21 1.70 16.65; F71 1.35 3.67 16.64", "the path's end": "Ru49 1.35 0.74 12.31; Ru50 -0.04 3.14 12.31; Ru54 2.73 3.14 12.31; S65 1.34 2.34 15.49; F66 1.34 0.41 14.32; F67 3.01 3.31 14.32; F68 2.49 1.68 16.33; F69 -0.33 3.31 14.32; F70 0.20 1.68 16.33; F71 1.34 3.66 16.33"}, "notes_on_the_results": {"doubts": ["By the path's end, S65–F67 and S65–F69 parted too. The search didn't ask for that, and the energies include it."]}, "run_times": ["search for the step's paths with the learned potential PET-MAD and D3(BJ) (71 atoms): 3,117 s on 16 vCPUs (AMD EPYC).", "starts for a second search with the learned potential PET-MAD and D3(BJ) (71 atoms): 351 s on 8 vCPUs (AMD EPYC).", "searches for saddles and their ends with a learned potential, and not DFT (71 atoms): 152 s on one shared H100.", "r²SCAN+rVV10 relaxation, with the learned potential PET-MAD choosing the steps, 9 runs (64 to 71 atoms): 163 to 3,283 s each on 16 vCPUs (AMD EPYC, AMD EPYC 9755).", "r²SCAN+rVV10 single point, with a search for lower electronic states, 12 runs (64 to 71 atoms): 689 to 1,721 s each on 16 vCPUs (AMD EPYC, AMD EPYC 9755, Intel Xeon, Intel Xeon 6975P-C).", "r²SCAN+rVV10 relaxation of a molecule in the DFT code, with the learned potential PET-MAD choosing the steps (7 atoms): 19 s on 8 vCPUs (AMD EPYC).", "r²SCAN+rVV10 single point of a molecule in the DFT code, with a search for lower electronic states (7 atoms): 17 s on 8 vCPUs (AMD EPYC).", "r²SCAN+rVV10 search for saddles and their ends in the DFT code, with the learned potential PET-MAD choosing the steps (71 atoms): 1,416 s on 16 vCPUs (AMD EPYC).", "rev-vdW-DF2 single point, with a search for lower electronic states, 2 runs (64 to 71 atoms): 242 to 858 s each on 16 vCPUs (AMD EPYC, Intel Xeon Platinum 8488C).", "RPBE single point, with a search for lower electronic states, 2 runs (64 to 71 atoms): 275 to 413 s each on 16 vCPUs (AMD EPYC, Intel Xeon 6975P-C).", "rev-vdW-DF2 single point of a molecule in the DFT code, with a search for lower electronic states (7 atoms): 13 s on 8 vCPUs (AMD EPYC).", "RPBE single point of a molecule in the DFT code, with a search for lower electronic states (7 atoms): 8 s on 8 vCPUs (AMD EPYC).", "rev-vdW-DF2 single points on 3 structures in the DFT code, with a search for lower electronic states (71 atoms): 1,119 s on 16 vCPUs (AMD EPYC).", "RPBE single points on 3 structures in the DFT code, with a search for lower electronic states (71 atoms): 1,459 s on 16 vCPUs (Intel Xeon).", "r²SCAN+rVV10 force constants by finite differences in the DFT code, 4 runs (64 to 71 atoms): 278 to 2,218 s each on 16 vCPUs (AMD EPYC, Intel Xeon).", "r²SCAN+rVV10 force constants by finite differences in the DFT code (7 atoms): 94 s on 8 vCPUs (AMD EPYC)."]}